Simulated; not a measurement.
{"formula": "HfZr2NiPd3As4", "space_group": "Pm", "property": "orbital make-up of the electronic states", "method": {"name": "r²SCAN, with Löwdin's projections of the states", "program": "our DFT code", "known_error": "In our tests on 61 crystals, our DFT code and VASP agreed within 0.05 eV on a centre and 1 point on a share nine times in ten, but another choice of orbitals often changes a share by 10 to 60% of itself, and typically moves a centre by 0.1 eV, or by 0.3 for an early metal's d and 0.7 for a metal's p."}, "notes": ["Our DFT code projects the states on free atoms' orbitals, made orthogonal by Löwdin's method, and our own script averages over energy, so counts and shares are approximate.", "A shell's centre is the mean energy of the middle 80% of its filled states, over all its element's atoms, and its marks are the means around their 10% and 90% points. Its count includes its share of the bonds, so a formally empty shell has one too.", "Energies are from the Fermi level, and states are counted down to −12 eV, or −17 for Hf 5d, Zr 4d, As 4s and As 4p. A shell may have gaps between its marks, so its centre is a mean and needn't be a level. Weight in a distant band can pull a mark far out, and the centre too.", "Densities of states are of both spins, and are converged to about 5%, except beside narrow peaks and in dips. Those at the Fermi level are averaged over about 0.1 eV, so beside a steep edge they take in its tail.", "The rest of the states lies in shells that aren't named, such as most elements' outer s, or in no orbital, as between the atoms. Most metals' empty p shells aren't projected on, so their neighbours' counts and shares take in part of that weight.", "These states are calculated without spin–orbit coupling, which would split Hf 5d."], "structure": {"cell": {"a": 6.589, "b": 3.893, "c": 7.588, "beta": 90.34}, "sites": [["Hf", "1a", 0, 0, 0], ["Zr", "1a", 0.4948, 0, 0.8701], ["Zr", "1b", 0.9251, 0.5, 0.3791], ["Ni", "1b", 0.8318, 0.5, 0.7486], ["Pd", "1a", 0.0872, 0, 0.6306], ["Pd", "1a", 0.6108, 0, 0.2558], ["Pd", "1b", 0.3108, 0.5, 0.132], ["As", "1a", 0.2128, 0, 0.3185], ["As", "1a", 0.6992, 0, 0.5769], ["As", "1b", 0.2132, 0.5, 0.8067], ["As", "1b", 0.7172, 0.5, 0.0504]], "relaxed_in": "r²SCAN", "starting_structure": "a calculated one from the Open Quantum Materials Database"}, "values": {"filled_shells": {"Hf 5d": {"electrons_per_atom": 3.1, "centre_eV": -3.26, "lower_mark_eV": null, "upper_mark_eV": -0.8}, "Zr 4d": {"electrons_per_atom": 3.0, "centre_eV": -2.98, "lower_mark_eV": -7.7, "upper_mark_eV": -0.8}, "Ni 3d": {"electrons_per_atom": 8.9, "centre_eV": -2.06, "lower_mark_eV": -3.8, "upper_mark_eV": -0.9}, "Pd 4d": {"electrons_per_atom": 9.2, "centre_eV": -3.76, "lower_mark_eV": -5.6, "upper_mark_eV": -1.8}, "As 4s": {"electrons_per_atom": 1.5, "centre_eV": -12.1, "lower_mark_eV": -12.9, "upper_mark_eV": -7.6}, "As 4p": {"electrons_per_atom": 3.7, "centre_eV": -4.19, "lower_mark_eV": -6.4, "upper_mark_eV": -1.3}}, "states_at_the_fermi_level_per_eV_per_atom": 0.1, "mean_states_per_eV_per_atom_in_ranges_from_the_fermi_level": {"−1.5 to 0 eV": 0.54, "−0.3 to 0 eV": 0.13, "0 to 0.3 eV": 0.21, "0 to 1.5 eV": 0.5}, "shares_at_the_fermi_level_percent": {"Zr 4d": 30, "As 4p": 22, "Pd 4d": 16, "Ni 3d": 14, "Hf 5d": 13, "As 4s": 1, "the rest": 5}, "states_at_the_fermi_level_per_eV_per_atom_of_its_element": {"Hf 5d": 0.14, "Zr 4d": 0.17, "Ni 3d": 0.15, "Pd 4d": 0.058, "As 4s": 0.003, "As 4p": 0.06}}, "ground_state": {"method": "r²SCAN", "program": "our DFT code", "energy_above_hull_meV_per_atom": 19, "magnetic_order": "none"}, "notes_on_the_results": {"notes": ["Part of Hf 5d lies far down, among the s bands, which pull its lower mark down to −8.5 eV, so that isn't given as a value.", "Within 1.5 eV of the Fermi level the density of states, per eV and atom and averaged over about 0.1 eV, is highest (1.02) at −0.80 eV. Within 1.5 eV of the Fermi level it is lowest (0.097) at −0.05 eV."]}, "run_times": {"this_property": ["Our DFT code, r²SCAN single point with density of states (11 atoms, 270 k-points, 1,530-point k-mesh for the density of states): 3.1 min on 16 vCPUs (Intel Xeon)."]}}